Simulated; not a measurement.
{"formula": "Fe2CoRhP2", "space_group": "Pmc2_1", "property": "band gap", "method": {"name": "HSE06, without phonons or spin–orbit coupling", "program": "dft", "known_error": "In our tests HSE06 closed several narrow gaps, of up to 0.3 eV, and an optical one of 0.75 eV. A zero can also be false where the real crystal has a lower symmetry."}, "notes": ["The run keeps the crystal's symmetry, so it could miss a gap that needs orbitals or charges to order.", "The remaining notes are on the crystal's structure and ground state.", "r²SCAN puts the magnetic metals Cr, Fe and Co too low in energy beside many of their compounds, so one that has been made can seem unstable, most of all where that element is among its competing phases.", "r²SCAN can give a metal moments that are too large, or that the real one lacks, and can choose the wrong order."], "caution": "Some of these results are doubtful; see the notes after them.", "structure": {"cell": {"a": 3.558, "b": 6.527, "c": 5.878}, "sites": [["Fe", "2a", 0, 0.0787, 0], ["Fe", "2b", 0.5, 0.1791, 0.3302], ["Co", "2a", 0, 0.3189, 0.6103], ["Rh", "2b", 0.5, 0.4066, 0.9421], ["P", "2a", 0, 0.3655, 0.236], ["P", "2b", 0.5, 0.1279, 0.6982]], "relaxed_in": "r²SCAN", "starting_structure": "a calculated one from the Open Quantum Materials Database"}, "values": {"band_gap_eV": 0.0}, "ground_state": {"method": "r²SCAN", "program": "dft", "energy_above_hull_meV_per_atom": 44, "band_gap_eV": 0.0, "magnetic_order": "ferromagnetic"}, "notes_on_the_results": {"notes": ["It isn't counted as a half-metal in HSE06: the majority spin has a gap of 0.11 eV, but the Fermi level lies at or beyond its upper edge.", "The moments change markedly in HSE06: one on Co is 0.84 μB and has turned over, against 0.46 μB in r²SCAN."]}, "run_times": {"this_property": ["HSE06 single point with band energies, 2 runs (12 atoms, 108 k-points, spin-polarised): 96 s (bands at 1 k-point) and 1.9 min (bands at 14 k-points) on 16 vCPUs (AMD EPYC).", "HSE06 single point (12 atoms, 108 k-points, spin-polarised): 79 s on 16 vCPUs (AMD EPYC).", "Together these used 78 vCPU-minutes."]}}